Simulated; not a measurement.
{"formula": "Ba3Rh4Sb4", "space_group": "Immm", "property": "plasma frequency and Fermi velocity", "method": {"name": "r²SCAN+rVV10", "program": "The DFT code and BoltzTraP2 26.3.1", "known_error": "In our tests on 28 metals, its plasma frequencies missed the measured ones by 13% in the median and were mostly too high, most of all in the magnets Fe and FeSn, at 1.7 and 2.6 times the measured."}, "notes": ["BoltzTraP2 interpolated the bands from 927 irreducible k-points. The sums over the Fermi surface are at 300 K, without spin–orbit coupling. The plasma frequency is Drude's, unscreened. All electrons are taken to have one mean free path λ, which isn't calculated. Correlations that make electrons heavier are left out.", "These are the figures of the magnetic order that is given, and can change much with that order."], "caution": "The crystal's structure or ground state is in some doubt; see the notes after the results.", "values": {"plasma_frequency_eV": 2.69, "rms_fermi_velocity_1e5_m_per_s": 3.35, "resistivity_times_mean_free_path_1e-16_ohm_m2": 24.8, "lowest_plasma_frequency_eV": 1.3, "highest_plasma_frequency_eV": 3.5, "resistivity_times_mean_free_path_along_best_axis_1e-16_ohm_m2": 15.2, "resistivity_times_mean_free_path_along_worst_axis_1e-16_ohm_m2": 83.3, "spin_polarisation_of_current_percent": 24}, "structure": {"cell": {"a": 4.504, "b": 4.719, "c": 26.771}, "sites": [["Ba", "2a", 0, 0, 0], ["Ba", "4j", 0.5, 0, 0.1475], ["Rh", "4i", 0, 0, 0.248], ["Rh", "4j", 0.5, 0, 0.3961], ["Sb", "4i", 0, 0, 0.4452], ["Sb", "4j", 0.5, 0, 0.299]], "relaxed_in": "r²SCAN+rVV10", "starting_structure": "a calculated one from the Alexandria database"}, "ground_state": {"method": "r²SCAN+rVV10", "program": "dft", "energy_above_hull_meV_per_atom": 80, "magnetic_order": "ferromagnetic", "kind_of_order_is_decided_in_this_method": false}, "notes_on_the_results": {"notes": ["The plasma frequency is 3.50 eV along a, 2.77 along b and 1.30 along c, with a root mean square of 2.69.", "The resistivity times λ is 15.2 × 10⁻¹⁶ Ω m² along a, 23.1 along b and 83.3 along c, with a harmonic mean of 24.8.", "The mean plasma frequency is 2.11 eV for the majority spin and 1.66 eV for the minority spin, which add in squares. In these sums the two spins have 0.33 and 0.31 states per eV and atom, with root-mean-square velocities of 3.67 and 2.98 × 10⁵ m/s. With one relaxation time, the current's spin polarisation is 24%, in favour of the majority spin.", "The remaining notes are on the crystal's structure and ground state.", "The magnetic order is undecided, since the lowest states are too close to rank with confidence. DFT often gives a metal weak moments that the real one lacks, so this one's may not be real."]}, "run_times": {"this_property": ["r²SCAN+rVV10 single point with band energies, 8 runs (11 atoms, 324 k-points, spin-polarised): from 28 s (bands at 57 k-points) to 75 s (bands at 463 k-points) on 16 vCPUs (AMD EPYC), summing to 8.1 min.", "BoltzTraP2, band interpolation and Boltzmann transport, 4 runs (11 atoms, 16 bands): from 3 s (57 irreducible k-points) to 8 s (927 irreducible k-points) on 4 vCPUs (AMD EPYC), summing to 19 s.", "Together these used 2.2 vCPU-hours."]}}